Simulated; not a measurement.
{"formula": "C2H4CuN8O2", "space_group": "P-1", "property": "refractive index and optical absorption", "method": {"name": "r²SCAN+rVV10 by independent particles, moved to HSE06's gap, without excitons, local fields, phonons or spin–orbit coupling", "program": "dft", "known_error": "We have no test on magnets, and in our tests on 54 other crystals with direct gaps over 1.2 eV, it missed the refractive index measured below the gap by 3% on average."}, "notes": ["The onsets share the error of HSE06's gap. In our tests on nine magnetic oxides of copper, HSE06's gap was always wider than the measured one, by 1.4 eV on average.", "Coordinates of k are in the reciprocal axes of the conventional cell.", "The remaining notes are on the crystal's structure and ground state.", "r²SCAN binds monovalent Cu in oxides too weakly against divalent Cu and the metal, by about 0.1 eV for each Cu atom in our test against measurement. So it makes Cu₂O unstable against CuO and Cu, though the real one is stable.", "Without a U, the gap in r²SCAN+rVV10 of a compound with moments on an open d shell can be several times too narrow.", "r²SCAN+rVV10 can choose the wrong magnetic order, or give one to a crystal that really has none."], "caution": "Some of these results are doubtful; see the notes after them.", "values": {"refractive_index_at_long_wavelengths": 1.72, "electronic_permittivity": 2.97, "refractive_index_at_589_nm": 1.74, "refractive_index_at_589_nm_by_polarisation": {"at 45° from a": 1.53, "at 43° from b": 1.8, "at 38° from c": 1.88}, "birefringence_at_long_wavelengths": 0.328, "birefringence_at_589_nm": 0.344, "abbe_number": 48, "onset_of_direct_absorption_at_1_per_μm_eV": 4.32, "onset_above_band_gap_eV": 0.17, "onset_of_direct_absorption_at_10_per_μm_eV": 6.89, "direct_absorption_at_589_nm_per_μm": 0, "efficiency_of_an_ideal_solar_cell_0.5_μm_thick_by_direct_absorption_percent": 0.0}, "structure": {"cell": {"a": 7.23, "b": 7.407, "c": 7.354, "alpha": 119.35, "beta": 107.62, "gamma": 91.53}, "sites": [["Cu", "2i", 0.1827, 0.4511, 0.2217], ["C", "2i", 0.4014, 0.2424, 0.6339], ["C", "2i", 0.439, 0.7373, 0.1786], ["O", "2i", 0.1816, 0.1956, 0.9477], ["O", "2i", 0.1733, 0.7096, 0.4812], ["N", "2i", 0.1511, 0.1209, 0.3361], ["N", "2i", 0.1504, 0.6421, 0.9325], ["N", "2i", 0.2411, 0.3075, 0.3925], ["N", "2i", 0.2494, 0.0762, 0.4875], ["N", "2i", 0.2567, 0.6238, 0.103], ["N", "2i", 0.2634, 0.7617, 0.9069], ["N", "2i", 0.3992, 0.3888, 0.5786], ["N", "2i", 0.4462, 0.8246, 0.0595], ["H", "2i", 0.0731, 0.0694, 0.8686], ["H", "2i", 0.1992, 0.8462, 0.4889], ["H", "2i", 0.2164, 0.7324, 0.6328], ["H", "2i", 0.3101, 0.1523, -0.0441]], "relaxed_in": "r²SCAN+rVV10", "starting_structure": "a measured one from the Crystallography Open Database"}, "ground_state": {"method": "r²SCAN+rVV10", "program": "dft", "energy_above_hull_meV_per_atom": 280, "magnetic_order": "ferromagnetic", "kind_of_order_is_decided_in_this_method": false}, "notes_on_the_results": {"notes": ["Every transition is moved up by 2.63 eV, which makes the least direct gap 4.27 eV, as in HSE06. The band gap in HSE06 is 4.15 eV, and without phonons nothing is absorbed between the two.", "The transition across r²SCAN+rVV10's least direct gap, at a point near k = (0.3, 0.5, −0.5), is weak: its Kane energy 2|p|²/m is 0.02 eV, as a mean over polarisations. That is summed over the 2 transitions within about 0.03 eV of the lowest. No transition at that point up to 3.0 eV higher has a mean Kane energy of 1 eV.", "Some polarisation reaches 1 per μm at 4.27 eV, and each has done so by 5.23 eV. But they don't all reach it at once until 6.05 eV.", "Up to 11 eV, the mean ε₂, smoothed, has peaks of 0.24 at 5.6 eV, 4.8 at 7.9 eV and 3.6 at 9.4 eV.", "The shift exceeds the gap that it corrects, so the strength of the absorption near the edge is uncertain. Where that absorption is strong, the index is uncertain too, even at long wavelengths. In a magnet one shift for all transitions is crude, and those within an ion's own shell, which colour many such crystals, are missing. Local fields would lower the index and the absorption most for light polarised perpendicular to its chains.", "The remaining notes are on the crystal's structure and ground state.", "The magnetic order is undecided, since the lowest states are too close to rank with confidence.", "The gap depends on the order: in r²SCAN+rVV10 and on the same k-points, another state, with opposed spins and no net moment, has a gap that is 0.09 eV wider."]}, "run_times": {"this_property": ["HSE06 single point with band energies (34 atoms, 3×3×3 k-mesh, bands at 10 k-points, spin-polarised): 63 s on 16 vCPUs (AMD EPYC).", "r²SCAN+rVV10 single point with independent-particle optics, 2 runs (34 atoms, 144 k-points, spin-polarised): 83 s (1 k-point for the optics, 44 empty bands) and 23 min (80 empty bands) on 16 vCPUs (AMD EPYC).", "Together these used 6.8 vCPU-hours."]}}